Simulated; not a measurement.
{"material": "amorphous SiO₂/largely crystalline HfO₂ with an oxide layer of 75% Mo and 25% Dy", "family": "dipole layers between amorphous silica and largely crystalline hafnia", "design": {"dopant": "Mo", "codopant": "Dy", "share": 25}, "added_cations_1e14_per_cm2": {"Dy": 1.81, "Mo": 5.44}, "method": "Learned potentials made this structure. NEP89 quenched the two films, and PET-MAD relaxed them, and then, with every mass set to 25 u, melted the middle of the stack at 5000 K, held it at 3200 K for 4.5 ps, cooled it to 1400 K in 9 ps and then to 100 K, and relaxed it. r²SCAN in our DFT code at 500 eV (PAW, Γ point, dipole correction) then relaxed it for up to 12 steps, towards 0.12 eV/Å. Atoms tagged 0 stayed where the potentials put them, and those tagged 2 moved as one body. The undoped stacks' and crystalline oxides' values were calculated beforehand in our DFT code, with the same PAW files. A threshold shift is the vacuum step of a blank, which is the same stack with a layer of HfO₂, less this stack's. The learned potential is poor for open 4f shells, so it melted Y in place of Dy, and only the DFT relaxation tells the two apart. There Dy is trivalent, with its 4f electrons held in the core, so their levels are left out of the gap.", "check_against_measurements": "This method missed its check: for six elements, differences between mean shifts were 0.32 V off, where 0.25 was allowed and predicting no change gives 0.44. That supports a large change's direction, and not its size. The other quantities are unchecked. Measured with Dy alone, in other stacks: about −0.25 V from a 1 nm cap, of which an unknown share reached the interface (Van Elshocht et al., Journal of Vacuum Science and Technology B 27, 209, 2009). No measured shift was compared for Mo.", "limits": "There is no silicon channel, gate metal or fixed charge, and the layer was put at the interface by hand. The potentials have no explicit long-range electrostatics. PET-MAD's energies favour large dipoles more than r²SCAN's do, so it probably exaggerates differences between layers. The slab's free faces can set its gap. The melt's height is fixed by an assumed volume for each oxide, which the added thickness mostly repeats.", "note": "This is one small glass. Its step scatters from glass to glass by 0.6 to 1.2 V, depending on the layer, so only the mean of many is a prediction. A state's shares are as our DFT code divides it among the atoms, and another division would give other shares.", "caution": "Some of these results are doubtful; see the notes after them.", "zero_of_the_shifts": "The blank only adds HfO₂ to HfO₂, which should shift nothing, yet its vacuum step lies 0.26 ± 0.05 V from that of the stack with no layer, for an unknown cause. So the zero of these shifts is unsure by about that much, and those from the blank were mostly more negative than the measured ones. This layer's mean shift is negative from the blank and positive from the stack with no layer, so the calculation doesn't show which way it moves a threshold.", "threshold_shift_of_all_cells_V": {"mean": -0.153, "standard_error": 0.077, "cells": 123, "mean_from_the_stack_with_no_layer": 0.105}, "r2SCAN": {"vacuum_step_hafnia_less_silica_eV": -1.781, "slab_gap_eV": 1.968, "highest_filled_state_shares": {"Si": 0.0, "O": 0.94, "Hf": 0.05, "Mo": 0.0, "Dy": 0.0}, "lowest_empty_state_shares": {"Si": 0.0, "O": 0.38, "Hf": 0.04, "Mo": 0.58, "Dy": 0.0}, "threshold_shift_V": 0.273, "largest_force_left_eV_per_angstrom": 1.245, "dopants": {"Dy": {"effective_coordination_number": 5.12, "oxygen_bond_angstrom": 2.259, "share_of_its_oxygens_on_Si": 0.75, "share_of_its_oxygens_on_Hf": 0.33}, "Mo": {"effective_coordination_number": 4.0, "oxygen_bond_angstrom": 1.798, "share_of_its_oxygens_on_Si": 0.0, "share_of_its_oxygens_on_Hf": 0.65}}, "Si_O_Si_bridges": 44, "oxygens_on_one_Si": 8, "O_O_bonds": 0}, "structure_from_the_learned_potentials": {"cell_angstrom": [10.5, 10.5, 31.0], "elements": "Si O O O O O O Si O Si O O Si O Si Si O O O O O O O Si O Si Si Si O Si O O Si O Si O O O Si Si O O O O O O Si Si O O O O O O Si Si O O O O O Si Si O O O O Si O Si O Si O Hf Hf O Hf Hf Hf O O Hf Hf O O Hf Hf O Hf O O O O O O O Hf O Hf Hf O O O Hf O O O O O O Hf O O Hf O O O Hf O O O Hf O O O Hf O Hf O O O O O O O Hf Hf O Hf Hf O O O O O O Mo Dy Mo O O O O O O O O O O O O O Mo O Mo O Mo O Dy O O O Mo", "tags": "00010101010100010110011010101001110000010110100111100011001011001011111012222121222122121121212221111221221122111111122222211221112121211221211111111111111111111111111111111", "positions_angstrom": [[4.192, 7.309, 6.567], [10.113, 2.678, 7.243], [5.676, 0.878, 5.445], [4.148, 4.692, 12.531], [7.445, 2.252, 6.951], [3.261, 7.203, 12.148], [2.158, 2.069, 6.722], [5.442, 9.957, 11.197], [2.629, 6.923, 6.34], [1.277, 2.336, 12.838], [1.363, 6.406, 8.668], [0.409, 6.368, 12.549], [7.486, 5.762, 8.902], [6.693, 7.176, 8.788], [5.198, 10.013, 6.264], [8.198, 0.326, 10.099], [8.448, 8.192, 6.701], [7.532, 5.215, 10.381], [6.592, 6.205, 12.743], [10.499, 6.681, 6.3], [5.989, 3.708, 5.577], [4.323, 2.549, 10.995], [2.478, 5.086, 10.693], [3.377, 1.341, 7.517], [9.421, 7.595, 14.43], [1.363, 6.176, 7.04], [9.917, 10.42, 12.818], [5.959, 2.256, 6.328], [3.899, 0.048, 11.206], [1.162, 3.162, 7.403], [6.44, 9.789, 7.286], [4.363, 7.918, 14.985], [1.349, 4.95, 9.603], [9.17, 0.22, 11.401], [8.837, 1.728, 7.548], [5.156, 6.067, 6.208], [8.263, 9.516, 9.104], [6.666, 4.734, 7.948], [5.213, 7.354, 9.405], [10.286, 4.963, 11.987], [4.788, 8.552, 5.661], [4.747, 2.382, 13.732], [4.78, 6.095, 10.292], [4.737, 2.256, 7.428], [6.657, 0.42, 10.686], [1.644, 3.34, 8.959], [6.424, 5.077, 6.354], [3.509, 1.787, 14.646], [8.994, 10.086, 14.124], [2.242, 2.636, 14.081], [0.611, 3.74, 12.56], [8.926, 6.031, 8.218], [8.643, 1.626, 9.156], [3.774, 10.405, 6.934], [4.912, 3.276, 12.373], [7.284, 4.992, 11.974], [4.245, 7.67, 8.165], [7.83, 5.786, 5.853], [5.34, 8.706, 10.229], [1.404, 4.589, 6.717], [8.793, 4.782, 12.531], [10.072, 7.696, 12.897], [8.938, 6.659, 6.708], [8.978, 0.225, 6.936], [0.208, 1.226, 13.282], [2.813, 1.052, 9.015], [10.42, 4.92, 10.361], [3.222, 1.419, 10.586], [1.908, 1.707, 11.468], [3.673, 5.834, 11.485], [6.48, 3.586, 12.143], [8.029, 9.513, 7.493], [0.616, 0.457, 16.71], [9.576, 1.537, 25.128], [4.329, 9.371, 24.027], [0.83, 7.932, 25.552], [6.077, 1.536, 25.129], [0.86, 3.183, 20.069], [9.576, 6.787, 25.127], [5.957, 2.64, 20.404], [2.578, 8.254, 23.735], [7.826, 9.374, 24.03], [2.578, 6.784, 25.124], [6.84, 8.844, 15.507], [0.824, 5.491, 25.494], [0.828, 4.12, 24.026], [9.503, 5.722, 21.434], [7.822, 5.493, 25.5], [2.507, 0.473, 21.365], [0.872, 9.63, 21.836], [7.828, 2.686, 25.554], [9.469, 9.464, 19.982], [6.078, 3.006, 23.739], [1.215, 8.5, 15.473], [7.829, 7.935, 25.555], [4.327, 7.932, 25.553], [7.826, 4.123, 24.028], [3.999, 6.973, 21.215], [7.753, 8.345, 20.442], [6.108, 0.686, 21.507], [7.81, 9.767, 21.969], [2.578, 3.004, 23.733], [4.325, 2.683, 25.553], [2.347, 1.094, 17.658], [7.823, 0.244, 25.503], [9.566, 0.284, 23.543], [0.762, 1.719, 21.448], [7.064, 2.046, 18.168], [0.83, 2.682, 25.552], [2.573, 0.28, 23.542], [2.498, 5.808, 21.482], [8.198, 7.134, 21.864], [1.792, 10.354, 19.526], [9.733, 9.107, 15.776], [0.788, 4.433, 21.909], [0.926, 2.475, 18.138], [7.934, 1.655, 21.506], [0.828, 9.37, 24.026], [9.576, 8.258, 23.739], [6.073, 0.283, 23.543], [0.824, 0.241, 25.496], [4.327, 4.121, 24.026], [2.574, 5.529, 23.541], [3.018, 6.736, 16.833], [2.703, 7.976, 19.116], [6.078, 6.784, 25.128], [6.072, 5.532, 23.541], [4.614, 8.315, 19.914], [9.431, 1.725, 19.489], [8.741, 0.02, 17.065], [4.328, 0.241, 25.498], [9.724, 4.291, 19.845], [6.078, 8.257, 23.739], [0.442, 8.205, 17.887], [9.565, 5.533, 23.542], [8.004, 3.19, 20.152], [9.587, 0.422, 21.406], [9.577, 3.008, 23.739], [2.578, 1.534, 25.126], [0.857, 8.574, 19.872], [4.327, 5.49, 25.497], [6.117, 3.677, 16.039], [8.031, 4.308, 21.785], [0.826, 6.903, 21.056], [4.514, 3.603, 18.531], [9.181, 2.685, 16.555], [2.118, 8.164, 17.048], [7.224, 8.111, 13.326], [5.563, 7.945, 16.278], [8.542, 7.941, 17.096], [2.983, 9.733, 17.096], [6.311, 7.296, 19.544], [2.528, 4.39, 19.988], [5.569, 9.416, 12.706], [2.913, 1.911, 19.712], [8.818, 7.977, 11.952], [6.393, 6.387, 16.804], [4.188, 4.315, 21.806], [5.099, 8.73, 17.767], [7.175, 4.642, 18.714], [8.938, 6.778, 19.479], [0.498, 9.11, 12.757], [8.119, 6.403, 17.845], [4.205, 1.71, 21.74], [4.164, 3.164, 20.43], [3.282, 0.25, 14.333], [6.149, 3.471, 17.698], [4.106, 9.659, 21.601], [3.257, 8.983, 13.255], [9.15, 5.361, 17.055], [3.507, 1.956, 16.298], [6.146, 9.83, 20.084], [9.68, 1.445, 17.55]]}, "structure_after_r2SCAN": {"cell_angstrom": [10.5, 10.5, 31.0], "elements": "Si O O O O O O Si O Si O O Si O Si Si O O O O O O O Si O Si Si Si O Si O O Si O Si O O O Si Si O O O O O O Si Si O O O O O O Si Si O O O O O Si Si O O O O Si O Si O Si O Hf Hf O Hf Hf Hf O O Hf Hf O O Hf Hf O Hf O O O O O O O Hf O Hf Hf O O O Hf O O O O O O Hf O O Hf O O O Hf O O O Hf O O O Hf O Hf O O O O O O O Hf Hf O Hf Hf O O O O O O Mo Dy Mo O O O O O O O O O O O O O Mo O Mo O Mo O Dy O O O Mo", "tags": "00010101010100010110011010101001110000010110100111100011001011001011111012222121222122121121212221111221221122111111122222211221112121211221211111111111111111111111111111111", "positions_angstrom": [[4.192, 7.309, 6.567], [10.113, 2.678, 7.243], [5.676, 0.878, 5.445], [4.179, 4.635, 12.47], [7.445, 2.252, 6.951], [3.281, 7.189, 12.16], [2.158, 2.069, 6.722], [5.421, 9.968, 11.21], [2.629, 6.923, 6.34], [1.332, 2.375, 12.838], [1.363, 6.406, 8.668], [0.564, 6.359, 12.15], [7.486, 5.762, 8.902], [6.693, 7.176, 8.788], [5.198, 10.013, 6.264], [8.214, 0.328, 10.085], [8.448, 8.192, 6.701], [7.535, 5.274, 10.398], [6.696, 6.263, 12.799], [10.499, 6.681, 6.3], [5.989, 3.708, 5.577], [4.432, 2.579, 10.782], [2.48, 5.086, 10.67], [3.377, 1.341, 7.517], [9.59, 7.408, 13.956], [1.363, 6.176, 7.04], [10.023, 10.417, 12.718], [5.959, 2.256, 6.328], [3.896, 0.095, 11.222], [1.162, 3.162, 7.403], [6.44, 9.789, 7.286], [4.2, 7.719, 14.839], [1.356, 4.931, 9.572], [9.231, 0.271, 11.347], [8.837, 1.728, 7.548], [5.156, 6.067, 6.208], [8.263, 9.516, 9.104], [6.666, 4.734, 7.948], [5.213, 7.354, 9.405], [10.332, 4.925, 11.885], [4.788, 8.552, 5.661], [4.748, 2.18, 13.395], [4.79, 6.102, 10.304], [4.737, 2.256, 7.428], [6.692, 0.383, 10.739], [1.644, 3.34, 8.959], [6.424, 5.077, 6.354], [3.64, 1.793, 14.498], [9.138, 9.87, 13.957], [2.334, 2.646, 14.076], [0.648, 3.772, 12.6], [8.926, 6.031, 8.218], [8.643, 1.626, 9.156], [3.774, 10.405, 6.934], [4.982, 3.259, 12.184], [7.343, 5.039, 11.989], [4.245, 7.67, 8.165], [7.83, 5.786, 5.853], [5.324, 8.716, 10.232], [1.404, 4.589, 6.717], [8.863, 4.815, 12.507], [10.224, 7.683, 12.459], [8.938, 6.659, 6.708], [8.978, 0.225, 6.936], [0.315, 1.201, 13.246], [2.813, 1.052, 9.015], [10.407, 4.757, 10.274], [3.274, 1.462, 10.537], [2.022, 1.826, 11.473], [3.671, 5.822, 11.472], [6.543, 3.62, 12.104], [8.029, 9.513, 7.493], [0.717, -0.044, 16.146], [9.542, 1.252, 24.468], [4.294, 9.085, 23.367], [0.795, 7.646, 24.891], [6.043, 1.25, 24.468], [0.868, 2.881, 19.382], [9.542, 6.501, 24.467], [5.946, 2.087, 19.547], [2.544, 7.968, 23.074], [7.792, 9.088, 23.37], [2.543, 6.498, 24.464], [6.866, 8.409, 15.206], [0.79, 5.205, 24.833], [0.793, 3.834, 23.365], [9.478, 5.36, 20.773], [7.788, 5.208, 24.84], [2.525, 0.247, 20.75], [0.88, 9.334, 21.165], [7.794, 2.4, 24.894], [9.488, 9.036, 19.332], [6.043, 2.72, 23.079], [1.561, 8.121, 14.944], [7.794, 7.649, 24.894], [4.292, 7.646, 24.893], [7.792, 3.838, 23.368], [3.719, 6.879, 20.91], [7.669, 7.921, 19.78], [6.051, 0.341, 20.824], [7.781, 9.409, 21.272], [2.543, 2.718, 23.073], [4.291, 2.397, 24.892], [2.475, 0.612, 16.993], [7.788, -0.042, 24.843], [9.531, -0.001, 22.883], [0.729, 1.376, 20.693], [6.489, 1.21, 16.885], [0.795, 2.396, 24.892], [2.538, -0.006, 22.882], [2.421, 5.485, 20.823], [8.315, 6.857, 21.216], [1.963, 10.001, 18.9], [10.042, 8.631, 15.51], [0.75, 4.102, 21.258], [0.914, 1.923, 17.553], [7.906, 1.33, 20.927], [0.794, 9.084, 23.366], [9.542, 7.972, 23.079], [6.038, -0.003, 22.882], [0.79, -0.045, 24.835], [4.293, 3.835, 23.366], [2.54, 5.244, 22.881], [3.078, 6.074, 16.448], [2.701, 7.47, 18.564], [6.043, 6.498, 24.467], [6.037, 5.247, 22.881], [4.522, 8.001, 19.511], [9.22, 1.29, 18.809], [8.874, -0.598, 16.703], [4.293, -0.045, 24.838], [9.686, 3.876, 19.201], [6.044, 7.971, 23.079], [0.629, 7.88, 17.228], [9.531, 5.248, 22.882], [7.917, 2.856, 19.554], [9.512, 0.044, 20.739], [9.543, 2.722, 23.079], [2.543, 1.249, 24.465], [0.896, 8.258, 19.263], [4.293, 5.204, 24.837], [6.116, 3.275, 15.182], [7.936, 4.025, 21.12], [0.725, 6.546, 20.34], [4.68, 3.633, 18.129], [9.076, 2.049, 15.949], [2.443, 7.66, 16.523], [7.428, 8.251, 12.996], [5.659, 7.352, 15.827], [8.74, 7.221, 16.424], [3.289, 9.28, 16.815], [6.054, 6.82, 19.542], [2.46, 4.096, 19.309], [5.517, 9.385, 12.707], [2.972, 1.659, 19.012], [8.968, 7.986, 11.535], [6.533, 5.749, 16.136], [4.191, 4.082, 21.078], [5.294, 7.936, 17.396], [7.275, 3.776, 17.766], [8.67, 6.193, 18.795], [0.635, 9.128, 12.484], [8.324, 5.632, 17.055], [4.215, 1.488, 21.084], [4.19, 2.928, 19.692], [3.215, 0.255, 14.605], [5.924, 2.795, 16.752], [4.167, 9.456, 21.066], [3.185, 8.974, 13.23], [9.513, 4.686, 16.367], [3.921, 2.044, 16.126], [6.108, 9.478, 19.401], [9.723, 0.936, 16.997]]}, "notes_on_the_results": {"known_limit": "Where our DFT code holds a lanthanide's 4f shell in the core, it uses pslibrary's PAW files with an added f projector. That projector was set by agreement with VASP, so a repeat in VASP isn't wholly independent. "}, "run_times": ["melt and quench of 2 cells with the learned potential PET-MAD, 64 runs (173 atoms): 3,286 to 8,444 s each on 4 vCPUs (AMD EPYC, Intel Xeon).", "r²SCAN relaxation in our DFT code, 126 runs (173 atoms): 131 to 970 s each on 16 vCPUs (AMD EPYC, Intel Xeon).", "HSE06 single point in our DFT code, 4 runs (173 atoms): 811 to 1,374 s each on 16 vCPUs (AMD EPYC, Intel Xeon)."]}